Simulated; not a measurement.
{"formula": "Fe6CoRh5", "space_group": "Immm", "property": "Bader charges", "method": {"name": "r²SCAN, with Bader's analysis of the density", "program": "our DFT code", "known_error": "In our tests on over 100 crystals, our DFT code's and VASP's mean charges of an element differed by 0.01 e in the median, and by about 0.3 e at most, in perchlorates, where our DFT code's match a calculation with all the electrons."}, "notes": ["Sites are numbered by element in the order of the structure's list, and are given only where an element's atoms differ by 0.05 e or more.", "A Bader charge is not an oxidation state: in a salt it's usually smaller, and in an alloy it also counts how the atoms share the space.", "Our own script averages the atoms' charges, and gives any maximum of the density on a bond between two like atoms of a non-metal or metalloid to those atoms.", "Electrons between the atoms, as in an electride, count as an atom's unless the density has a maximum there.", "The remaining notes are on the crystal's structure and ground state.", "r²SCAN puts the magnetic metals Cr, Fe and Co too low in energy beside many of their compounds, so one that has been made can seem unstable, most of all where that element is among its competing phases.", "r²SCAN can give a metal moments that are too large, or that the real one lacks, and can choose the wrong order."], "caution": "The crystal's structure or ground state is in some doubt; see the notes after the results.", "values": {"mean_charges_e": {"Fe": 0.61, "Co": -0.1, "Rh": -0.71}, "charges_of_unlike_sites_e": {"Rh1": -0.73, "Rh2": -0.74, "Rh3": -0.66}, "mean_basin_volumes_Å3": {"Fe": 10.4, "Co": 12.3, "Rh": 16.5}}, "structure": {"cell": {"a": 4.2, "b": 5.944, "c": 12.595}, "sites": [["Fe", "4g", 0, 0.2416, 0], ["Fe", "8l", 0, 0.2545, 0.3366], ["Co", "2b", 0, 0.5, 0.5], ["Rh", "2c", 0.5, 0.5, 0], ["Rh", "4i", 0, 0, 0.1678], ["Rh", "4j", 0.5, 0, 0.3338]], "relaxed_in": "r²SCAN", "starting_structure": "a calculated one from the Alexandria database"}, "ground_state": {"method": "r²SCAN", "program": "our DFT code", "energy_above_hull_meV_per_atom": 11, "magnetic_order": "ferromagnetic"}, "notes_on_the_results": {"notes": ["The remaining notes are on the crystal's structure and ground state.", "The ground state leaves out spin–orbit coupling, which is strong on Rh, and can change or remove the moments, and with them the order and any gap."]}, "run_times": {"this_property": ["Our DFT code, r²SCAN single point with Bader charges (12 atoms, 540 k-points, spin-polarised): 45 s on 16 vCPUs (AMD EPYC)."]}}